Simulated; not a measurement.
{"formula": "NaInOSe", "space_group": "Pmc2_1", "property": "spin–orbit splittings at the band edges", "method": {"name": "r²SCAN with spin–orbit coupling", "program": "dft", "known_error": "In our tests on 11 semiconductors with no atom heavier than tellurium, r²SCAN's split-off energies were typically 5% under the measured ones (in Carrier and Wei, arXiv:cond-mat/0403409), while its gaps are usually too narrow, and its spin splittings have had only one test against measurement (Sakano et al., arXiv:1205.3005)."}, "notes": ["The bands, and so the gap, were made self-consistent with spin–orbit coupling, with no atom moved.", "Coordinates of k are in the reciprocal axes of the conventional cell.", "The remaining notes are on the crystal's structure and ground state.", "The gap of an oxide of Zn, Cd, In or tetravalent Sn in r²SCAN is often half the real one."], "values": {"r²SCAN_gap_without_the_coupling_eV": 2.13, "r²SCAN_gap_with_the_coupling_eV": 2.12, "valence_top_at": "near k = (0.02, 0, 0)", "conduction_bottom_at": "Γ", "valence_spin_splitting_meV": 14, "valence_spin_splitting_coefficient_α_eV_Å": 0.23, "conduction_spin_splitting_meV": 0, "conduction_spin_splitting_coefficient_α_eV_Å": 0.12}, "structure": {"cell": {"a": 4.07, "b": 7.506, "c": 6.041}, "sites": [["Na", "2a", 0, 0.2199, 0], ["In", "2b", 0.5, 0.3778, 0.4069], ["O", "2b", 0.5, 0.3796, 0.0634], ["Se", "2a", 0, 0.1868, 0.5183]], "relaxed_in": "r²SCAN", "starting_structure": "a calculated one from the Open Quantum Materials Database"}, "ground_state": {"method": "r²SCAN", "program": "dft", "energy_above_hull_meV_per_atom": 74, "magnetic_order": "none"}, "notes_on_the_results": {"notes": ["Without the coupling, neither edge is a threefold level that lies clear of the other bands, so no split-off energy is given.", "Spins at the valence edge: the band's two branches lie 14 meV apart. The edge lies 0.032 Å⁻¹ from Γ, where time reversal makes them meet, and 1.3 meV higher than the band there. Near Γ they part by 2αk, with a linear coefficient α of 0.23 eV Å along [1 0 0], 0.08 along [0 1 0], and next to nothing at right angles to both. The spins keep mostly to one axis, along [0 1 0]. Their component along it makes up 98% of their squared length, with each direction of k weighted by its splitting squared. But the spin–orbit field that splits the branches keeps less to one axis than the spins do, since they follow it more fully along some axes than along others. The field's share, which is the largest α² over the sum of α² along α's three principal axes, is 90%, and counts as the overall share. Rashba's pattern makes up 63% of the spins' squared length, with the same weights.", "Spins at the conduction edge: the band's two branches lie within 1 meV of each other. Near Γ they part by 2αk, with a linear coefficient α of 0.12 eV Å along [1 0 0], 0.08 along [0 1 0], and next to nothing at right angles to both. The spins circle round the point at right angles to k, in Rashba's pattern. Their component along any one axis makes up at most 65% of their squared length, with each direction of k weighted by its splitting squared. Rashba's pattern makes up 98% of the spins' squared length, with the same weights."]}, "run_times": {"this_property": ["r²SCAN+SOC single point with band energies (8 atoms, 48 k-points, with a search for the band edges over many further k-points): 27 s on 16 vCPUs (Intel Xeon)."]}}